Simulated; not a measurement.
{"formula": "SmS", "space_group": "Fm-3m", "property": "relaxed structure and ground state", "method": {"name": "RPBE", "program": "dft", "in_general": "The crystal is relaxed with density functional theory in a plane-wave PAW code, using RPBE, a GGA functional, with spin. DFT starts from a learned potential's guess (PET-MAD or PET-OMat) where that lies near the starting structure, and from the starting structure too where the guess goes far. A few collinear magnetic orders are tried wherever a moment survives, and the relaxation keeps the starting symmetry unless such an order lowers it. All this is at 0 K, for perfectly ordered crystals, without zero-point energy, spin–orbit coupling, a Hubbard U or long-range dispersion forces.", "caveats": ["The formation energy may be measured from another state of elemental Sm than the real one, which is trivalent (Temmerman et al., arXiv:cond-mat/0610263). With 4f in the valence, our tests mostly made that metal partly or wholly divalent.", "Sm's 4f electrons are in the valence, without spin–orbit coupling or multiplets, so its moment is a spin moment alone. The real Sm²⁺ ion has no moment in its ground state, since its orbital moment cancels its spin. So the magnetic order here isn't real, though in our tests with r²SCAN+U it moved the gap by 0.5 eV.", "The ground state's runs didn't search the filling of the open d or f shell, so a state of lower energy, perhaps with a gap, may have been missed.", "Its ground states have the 4f electrons of Sm in the valence, without multiplets, so a moment is a spin moment alone. The real Sm²⁺ ion has no moment in its ground state, since its orbital moment cancels its spin. So the magnetic order here isn't real, though in our tests with r²SCAN+U it moved the gap by 0.5 eV."]}, "notes": ["Sm's 4f electrons are in the valence, without spin–orbit coupling or multiplets, so its moment is a spin moment alone. The real Sm²⁺ ion has no moment in its ground state, since its orbital moment cancels its spin. So the magnetic order here isn't real, though in our tests with r²SCAN+U it moved the gap by 0.5 eV.", "The formation energy may be measured from another state of elemental Sm than the real one, which is trivalent (Temmerman et al., arXiv:cond-mat/0610263). With 4f in the valence, our tests mostly made that metal partly or wholly divalent."], "caution": "Some of these results are doubtful; see the notes after them.", "structure": {"cell": {"a": 5.904}, "sites": [["Sm", "4a", 0, 0, 0], ["S", "4b", 0.5, 0.5, 0.5]], "relaxed_in": "RPBE", "starting_structure": "a measured one from the Crystallography Open Database", "before_relaxation": {"space_group": "Fm-3m", "cell": {"a": 5.97}, "sites": [["Sm", "4a", 0, 0, 0], ["S", "4b", 0.5, 0.5, 0.5]]}}, "values": {"volume_Å3_per_atom": 25.73, "density_g_per_cm3": 5.89, "formation_energy_eV_per_atom": -2.08, "band_gap_eV": 0.0, "magnetic_order": "ferromagnetic", "net_spin_moment_μB_per_formula_unit": 5.95, "largest_atomic_spin_moment_μB": 5.68}, "measured": ["Measured at an unlisted temperature: a = 5.970 Å (Wyckoff, Crystal Structures, volume 1, 1963; COD 9008719). The relaxed volume is 3.3% smaller."], "notes_on_the_results": {"notes": ["Relaxed SmS: space group Fm-3m, 2 atoms in the primitive cell, 25.73 Å³ per atom, 5.89 g/cm³", "Neighbours: Sm has 6 S at 2.95 Å [SmS₆ octahedron]. S has 6 Sm at 2.95 Å.", "DFT ends in this structure both from the starting structure and from a learned potential's guess.", "Formation energy: −2.080 eV per atom, from rhombohedral Sm (space group R-3m, ferromagnetic in RPBE) and orthorhombic S₈ (space group Fddd).", "Magnetism: undecided, since the states that were compared may fill their orbitals differently. The results here are for the one that ends lowest, which is ferromagnetic, with a net moment of 5.95 μB per formula unit (μ₀M = 1.348 T). The pairs that S bridges at over 140° are Sm–S–Sm at 5.90 Å (180°). The moments within atomic spheres, whose radii are about 0.4 of each atom's shortest bond and so grow with it, are Sm 5.68, S −0.07 μB.", "This is the lowest state found from 13 collinear starts. On the structure relaxed from parallel spins, rougher runs with fewer k-points give the states these energies in meV per Sm, by the share of Sm–Sm pairs that are opposed: parallel, 0; 1/4 at 4.17 Å and half at 5.90 Å, +21; half at 4.17 Å and all at 5.90 Å, +45; 2/3 at 4.17 Å and none at 5.90 Å, +62. With each relaxed and with the full k-points, the best other state of short period lies 44 meV per Sm higher. An order that turns over less often, as with two layers up and two down, or unevenly, as with one spin in four, lies closer to parallel spins, at +20 meV per Sm with the full k-points, but isn't counted as the best other state. The list leaves out further states, from +65 up.", "In our runs on such 4f spins, the parallel order and the best opposed one mostly lie within a few meV, so a difference this large probably comes from another filling of the 4f orbitals. It isn't counted as a coupling of the spins, and the order is in doubt.", "Band gap (RPBE): none, so it is a metal. The density of states at the Fermi level, averaged over about 0.1 eV, is 3.92 per eV per atom. Its spin polarisation is 97%, in favour of the majority spin. It isn't a half-metal: the minority spin has a gap of 2.46 eV, but the Fermi level lies 0.28 eV above it."], "on_the_method": {"caveats": ["In our runs on such 4f spins, the parallel order and the best opposed one mostly lie within a few meV, so a difference this large probably comes from another filling of the 4f orbitals. It isn't counted as a coupling of the spins, and the order is in doubt."]}}, "run_times": {"this_calculation": ["The learned potential PET-OMat, first guess at the structure, which DFT may not use (2 atoms): 8 s on 4 vCPUs (AMD EPYC).", "RPBE single point, 17 runs (spin-polarised): from 2 s (2 atoms, 6×6×6 k-mesh) to 48 s (8 atoms, 256 k-points, light settings) on 4 vCPUs (Intel Xeon), summing to 4.5 min.", "RPBE single point (8 atoms, 1,024 k-points, spin-polarised): 42 s on 16 vCPUs (Intel Xeon).", "RPBE relaxation, 4 runs (spin-polarised): from 9 s (2 atoms, 9×9×9 k-mesh, 4 steps) to 52 s (4 atoms, 392 k-points, 4 steps) on 4 vCPUs (Intel Xeon), summing to 1.7 min.", "RPBE relaxation, 2 runs (spin-polarised): 21 s (4 atoms, 2,048 k-points, 4 steps) and 43 s (8 atoms, 196 k-points, 5 steps) on 16 vCPUs (Intel Xeon).", "RPBE single point with band energies, 2 runs (2 atoms, 16×16×16 k-mesh, spin-polarised): 28 s (bands at 5 k-points) and 35 s (bands at 145 k-points) on 4 vCPUs (Intel Xeon).", "Together these used 58 vCPU-minutes."]}}